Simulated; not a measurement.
{"formula": "TiV5Mo6", "space_group": "Immm", "property": "Bader charges", "method": {"name": "r²SCAN, with Bader's analysis of the density", "program": "our DFT code", "known_error": "In our tests on over 100 crystals, our DFT code's and VASP's mean charges of an element differed by 0.01 e in the median, and by about 0.3 e at most, in perchlorates, where our DFT code's match a calculation with all the electrons."}, "notes": ["Sites are numbered by element in the order of the structure's list, and are given only where an element's atoms differ by 0.05 e or more.", "A Bader charge is not an oxidation state: in a salt it's usually smaller, and in an alloy it also counts how the atoms share the space.", "Our own script averages the atoms' charges, and gives any maximum of the density on a bond between two like atoms of a non-metal or metalloid to those atoms.", "Electrons between the atoms, as in an electride, count as an atom's unless the density has a maximum there."], "values": {"mean_charges_e": {"Ti": 1.09, "V": 0.62, "Mo": -0.7}, "charges_of_unlike_sites_e": {"Mo1": -0.74, "Mo2": -0.68}, "mean_basin_volumes_Å3": {"Ti": 9.9, "V": 10.9, "Mo": 18.2}}, "structure": {"cell": {"a": 4.345, "b": 6.146, "c": 13.024}, "sites": [["Ti", "2a", 0, 0, 0], ["V", "2d", 0.5, 0, 0.5], ["V", "4i", 0, 0, 0.3331], ["V", "4j", 0.5, 0, 0.1667], ["Mo", "4h", 0, 0.2449, 0.5], ["Mo", "8l", 0, 0.2525, 0.1688]], "relaxed_in": "r²SCAN", "starting_structure": "a calculated one from the Alexandria database"}, "ground_state": {"method": "r²SCAN", "program": "our DFT code", "energy_above_hull_meV_per_atom": 27, "magnetic_order": "none"}, "run_times": {"this_property": ["Our DFT code, r²SCAN single point with Bader charges (12 atoms, 480 k-points): 51 s on 4 vCPUs (AMD EPYC)."]}}